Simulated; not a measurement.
{"material": "amorphous SiO₂/largely crystalline HfO₂ with an oxide layer of 50% Mg and 50% Ti", "family": "dipole layers between amorphous silica and largely crystalline hafnia", "design": {"dopant": "Mg", "codopant": "Ti", "share": 50}, "added_cations_1e14_per_cm2": {"Mg": 3.63, "Ti": 3.63}, "method": "Learned potentials made this structure. NEP89 quenched the two films, and PET-MAD relaxed them, and then, with every mass set to 25 u, melted the middle of the stack at 5000 K, held it at 3200 K for 4.5 ps, cooled it to 1400 K in 9 ps and then to 100 K, and relaxed it. r²SCAN at 500 eV (PAW, Γ point, dipole correction) then relaxed it for up to 12 steps, towards 0.12 eV/Å. Atoms tagged 0 stayed where the potentials put them, and those tagged 2 moved as one body. The undoped stacks' and crystalline oxides' values were calculated beforehand in the DFT code, with the same PAW files. A threshold shift is the vacuum step of a blank, which is the same stack with a layer of HfO₂, less this stack's.", "check_against_measurements": "This method missed its check: for six elements, differences between mean shifts were 0.32 V off, where 0.25 was allowed and predicting no change gives 0.44. That supports a large change's direction, and not its size. The other quantities are unchecked. Measured with Ti alone, in other stacks: about +0.25 V for 1 nm of its oxide (Maeng et al., Applied Physics Letters 96, 082905, 2010).", "limits": "There is no silicon channel, gate metal or fixed charge, and the layer was put at the interface by hand. The potentials have no explicit long-range electrostatics. PET-MAD's energies favour large dipoles more than r²SCAN's do, so it probably exaggerates differences between layers. The slab's free faces can set its gap. The melt's height is fixed by an assumed volume for each oxide, which the added thickness mostly repeats.", "note": "This is one small glass. Its step scatters from glass to glass by 0.6 to 1.2 V, depending on the layer, so only the mean of many is a prediction. A state's shares are as the DFT code divides it among the atoms, and another division would give other shares.", "zero_of_the_shifts": "The blank only adds HfO₂ to HfO₂, which should shift nothing, yet its vacuum step lies 0.26 ± 0.05 V from that of the stack with no layer, for an unknown cause. So the zero of these shifts is unsure by about that much, and those from the blank were mostly more negative than the measured ones. This layer's mean shift is negative from the blank and positive from the stack with no layer, so the calculation doesn't show which way it moves a threshold.", "threshold_shift_of_all_cells_V": {"mean": -0.203, "standard_error": 0.084, "cells": 128, "mean_from_the_stack_with_no_layer": 0.062}, "r2SCAN": {"vacuum_step_hafnia_less_silica_eV": -1.48, "slab_gap_eV": 2.718, "highest_filled_state_shares": {"O": 0.94, "Si": 0.04, "Hf": 0.0, "Ti": 0.0, "Mg": 0.01}, "lowest_empty_state_shares": {"O": 0.22, "Si": 0.0, "Hf": 0.06, "Ti": 0.73, "Mg": 0.0}, "threshold_shift_V": -0.147, "largest_force_left_eV_per_angstrom": 0.051, "dopants": {"Mg": {"effective_coordination_number": 4.17, "oxygen_bond_angstrom": 2.014, "share_of_its_oxygens_on_Si": 0.73, "share_of_its_oxygens_on_Hf": 0.6}, "Ti": {"effective_coordination_number": 4.2, "oxygen_bond_angstrom": 1.861, "share_of_its_oxygens_on_Si": 0.17, "share_of_its_oxygens_on_Hf": 0.83}}, "Si_O_Si_bridges": 38, "oxygens_on_one_Si": 20, "O_O_bonds": 0}, "structure_from_the_learned_potentials": {"cell_angstrom": [10.5, 10.5, 29.0], "elements": "O O O Si O Si Si Si O O O O O O Si O Si Si O O O O O O Si O Si O O Si Si Si O Si O O O Si Si O O O O O O O O Si O O O Si O Si O O O O O O Si O Si O Si O Si O Si O Si O O O O O O O Hf O O O O O O Hf Hf Hf O Hf O Hf O O Hf O O O O O O O O O O Hf O O Hf O O O O Hf O Hf Hf O O O O Hf O Hf O O Hf O O O Hf Hf O O Hf Hf Hf Hf O Hf Hf O O Hf Ti Mg Ti O Ti O O O O O Mg O Mg Mg O O O O Ti O", "tags": "10100011111111100111100011000101010111110011101110101110000000100111000011211211212212221111122212121121122211221111222221211221111121222221222111111111111111111111", "positions_angstrom": [[0.16, 3.907, 16.393], [4.009, 0.845, 6.023], [0.639, 4.022, 12.931], [4.506, 9.771, 6.138], [3.148, 3.468, 6.491], [2.521, 4.906, 7.087], [2.96, 4.898, 9.997], [8.746, 3.027, 9.444], [5.935, 7.819, 19.909], [3.69, 5.2, 13.615], [5.042, 2.972, 13.92], [2.088, 7.109, 12.363], [1.397, 5.153, 10.357], [4.733, 4.494, 15.972], [6.713, 9.88, 11.541], [4.399, 2.02, 8.383], [7.486, 9.611, 6.33], [3.92, 2.006, 9.966], [5.623, 9.871, 12.707], [2.876, 0.852, 10.413], [9.488, 7.936, 13.56], [7.993, 0.663, 6.188], [10.472, 0.589, 6.573], [8.596, 8.468, 5.915], [8.491, 7.726, 14.857], [6.022, 7.005, 11.784], [9.773, 7.464, 6.471], [3.448, 8.718, 5.427], [9.188, 4.302, 8.601], [2.037, 0.604, 11.799], [3.411, 1.947, 7.086], [6.662, 2.894, 14.08], [0.634, 7.739, 5.582], [1.179, 5.165, 16.624], [2.069, 1.305, 7.744], [1.81, 9.536, 11.84], [3.916, 8.297, 10.799], [9.099, 7.768, 11.973], [3.953, 4.026, 14.62], [7.182, 3.044, 9.886], [2.666, 6.396, 6.379], [0.243, 10.16, 8.968], [9.806, 8.506, 10.709], [3.158, 3.345, 10.349], [3.103, 10.042, 17.694], [9.349, 5.873, 6.398], [6.068, 9.844, 10.057], [2.366, 8.166, 11.196], [1.596, 7.911, 9.779], [8.902, 1.745, 8.467], [5.164, 1.907, 11.06], [9.834, 4.478, 7.112], [4.109, 5.734, 10.696], [6.715, 2.284, 11.209], [9.566, 3.13, 10.844], [1.863, 9.152, 7.267], [10.144, 7.732, 8.048], [6.03, 9.548, 5.557], [9.42, 3.087, 6.307], [0.948, 4.583, 7.261], [9.185, 1.55, 6.866], [3.348, 5.159, 8.444], [5.009, 7.077, 10.603], [7.209, 9.273, 7.892], [2.166, 7.961, 6.153], [1.515, 5.974, 15.314], [0.173, 8.552, 9.36], [7.209, 3.121, 12.537], [1.078, 0.036, 7.629], [4.611, 9.432, 7.736], [5.838, 8.989, 8.69], [5.655, 7.423, 9.079], [0.536, 6.141, 17.81], [8.149, 0.709, 19.797], [1.664, 4.298, 23.521], [9.678, 2.179, 14.324], [2.641, 3.23, 15.024], [4.103, 0.788, 23.57], [1.244, 2.237, 14.062], [0.392, 9.49, 18.052], [1.699, 2.551, 21.564], [6.101, 4.282, 19.831], [1.663, 0.798, 23.517], [6.916, 7.792, 23.521], [3.205, 2.367, 17.952], [5.54, 4.292, 22.047], [0.292, 4.294, 22.045], [8.209, 6.041, 23.145], [3.322, 4.337, 19.76], [7.087, 2.465, 19.408], [5.805, 10.16, 17.756], [1.916, 5.936, 19.424], [2.938, 7.663, 19.299], [4.106, 4.29, 23.571], [5.54, 0.79, 22.048], [9.353, 0.793, 23.573], [4.685, 7.405, 14.808], [1.701, 9.542, 21.563], [8.278, 6.486, 18.904], [9.356, 4.292, 23.571], [2.873, 1.19, 13.077], [9.349, 7.588, 16.197], [9.672, 2.545, 21.755], [4.578, 0.232, 15.41], [5.696, 5.878, 17.864], [8.207, 9.54, 23.146], [9.677, 9.546, 21.757], [4.424, 2.54, 21.758], [9.746, 7.684, 18.124], [8.462, 0.864, 16.558], [6.95, 6.043, 21.562], [9.675, 6.043, 21.752], [0.682, 4.217, 19.9], [4.484, 4.157, 18.017], [0.45, 7.719, 19.921], [9.49, 0.515, 18.356], [8.206, 2.542, 23.148], [4.425, 9.539, 21.755], [6.952, 9.537, 21.564], [6.915, 4.294, 23.518], [1.665, 7.791, 23.515], [6.623, 0.012, 15.904], [1.701, 6.039, 21.559], [2.834, 6.949, 14.203], [2.309, 8.761, 15.072], [4.426, 6.04, 21.755], [0.289, 0.796, 22.048], [5.66, 0.851, 19.937], [3.083, 0.712, 19.857], [2.523, 4.912, 17.546], [1.972, 9.368, 19.368], [1.931, 2.658, 19.556], [9.357, 7.791, 23.567], [8.364, 9.219, 18.341], [0.292, 7.792, 22.043], [5.544, 7.79, 22.048], [2.956, 6.04, 23.143], [2.955, 2.542, 23.146], [4.105, 7.79, 23.571], [8.993, 2.842, 16.076], [2.957, 9.539, 23.145], [6.949, 2.541, 21.565], [6.912, 0.791, 23.518], [6.776, 9.62, 19.449], [0.029, 4.756, 11.502], [5.84, 6.16, 15.804], [2.773, 10.232, 15.827], [8.708, 2.693, 18.215], [4.254, 0.894, 18.449], [6.817, 1.319, 14.376], [7.561, 0.874, 11.501], [0.484, 1.113, 19.665], [7.78, 8.755, 11.984], [0.629, 1.303, 12.184], [6.051, 7.884, 13.486], [9.318, 6.176, 11.678], [4.731, 0.882, 13.548], [9.272, 1.809, 12.391], [1.404, 0.88, 15.538], [7.415, 3.73, 15.226], [5.685, 2.441, 17.957], [7.445, 9.032, 14.992], [6.656, 6.143, 19.429], [7.364, 6.606, 14.621]]}, "structure_after_r2SCAN": {"cell_angstrom": [10.5, 10.5, 29.0], "elements": "O O O Si O Si Si Si O O O O O O Si O Si Si O O O O O O Si O Si O O Si Si Si O Si O O O Si Si O O O O O O O O Si O O O Si O Si O O O O O O Si O Si O Si O Si O Si O Si O O O O O O O Hf O O O O O O Hf Hf Hf O Hf O Hf O O Hf O O O O O O O O O O Hf O O Hf O O O O Hf O Hf Hf O O O O Hf O Hf O O Hf O O O Hf Hf O O Hf Hf Hf Hf O Hf Hf O O Hf Ti Mg Ti O Ti O O O O O Mg O Mg Mg O O O O Ti O", "tags": "10100011111111100111100011000101010111110011101110101110000000100111000011211211212212221111122212121121122211221111222221211221111121222221222111111111111111111111", "positions_angstrom": [[0.2, 3.915, 16.27], [4.009, 0.845, 6.023], [0.615, 4.046, 12.886], [4.506, 9.771, 6.138], [3.148, 3.468, 6.491], [2.521, 4.906, 7.087], [2.952, 4.902, 9.991], [8.729, 3.029, 9.425], [5.972, 7.836, 19.796], [3.75, 5.311, 13.556], [5.054, 3.036, 13.847], [2.031, 7.098, 12.304], [1.383, 5.16, 10.321], [4.74, 4.537, 15.898], [6.722, 9.914, 11.495], [4.399, 2.02, 8.383], [7.486, 9.611, 6.33], [3.918, 2.014, 9.958], [5.658, 9.898, 12.685], [2.895, 0.847, 10.402], [9.443, 7.892, 13.487], [7.993, 0.663, 6.188], [10.472, 0.589, 6.573], [8.596, 8.468, 5.915], [8.46, 7.712, 14.787], [6.064, 6.986, 11.763], [9.773, 7.464, 6.471], [3.448, 8.718, 5.427], [9.188, 4.302, 8.601], [2.045, 0.596, 11.774], [3.411, 1.947, 7.086], [6.673, 2.954, 14.009], [0.634, 7.739, 5.582], [1.208, 5.167, 16.537], [2.069, 1.305, 7.744], [1.81, 9.534, 11.806], [3.944, 8.279, 10.858], [9.073, 7.735, 11.901], [3.972, 4.1, 14.528], [7.157, 3.069, 9.829], [2.666, 6.396, 6.379], [0.243, 10.16, 8.968], [9.877, 8.448, 10.693], [3.137, 3.345, 10.342], [3.119, 10.048, 17.572], [9.349, 5.873, 6.398], [6.032, 9.879, 10.034], [2.371, 8.165, 11.164], [1.661, 7.937, 9.716], [8.902, 1.745, 8.467], [5.16, 1.935, 11.058], [9.834, 4.478, 7.112], [4.112, 5.723, 10.692], [6.71, 2.324, 11.166], [9.549, 3.111, 10.822], [1.863, 9.152, 7.267], [10.144, 7.732, 8.048], [6.03, 9.548, 5.557], [9.42, 3.087, 6.307], [0.948, 4.583, 7.261], [9.185, 1.55, 6.866], [3.348, 5.159, 8.444], [5.026, 7.058, 10.602], [7.209, 9.273, 7.892], [2.166, 7.961, 6.153], [1.546, 6.039, 15.265], [0.212, 8.548, 9.336], [7.214, 3.178, 12.472], [1.078, 0.036, 7.629], [4.611, 9.432, 7.736], [5.838, 8.989, 8.69], [5.655, 7.423, 9.079], [0.56, 6.133, 17.724], [8.178, 0.722, 19.658], [1.7, 4.309, 23.4], [9.675, 2.177, 14.252], [2.647, 3.312, 14.897], [4.139, 0.8, 23.45], [1.244, 2.277, 14.0], [0.418, 9.482, 17.914], [1.735, 2.563, 21.444], [6.124, 4.287, 19.708], [1.699, 0.809, 23.397], [6.952, 7.804, 23.401], [3.253, 2.374, 17.841], [5.576, 4.303, 21.927], [0.328, 4.306, 21.925], [8.245, 6.052, 23.025], [3.354, 4.343, 19.658], [7.131, 2.479, 19.29], [5.843, 10.162, 17.643], [1.951, 5.952, 19.317], [2.956, 7.687, 19.176], [4.142, 4.302, 23.451], [5.576, 0.802, 21.928], [9.389, 0.805, 23.453], [4.644, 7.522, 14.776], [1.737, 9.554, 21.443], [8.307, 6.468, 18.797], [9.392, 4.304, 23.45], [2.87, 1.174, 13.068], [9.337, 7.55, 16.11], [9.708, 2.557, 21.635], [4.583, 0.307, 15.343], [5.692, 5.914, 17.784], [8.243, 9.552, 23.026], [9.713, 9.557, 21.637], [4.46, 2.552, 21.637], [9.769, 7.677, 18.017], [8.464, 0.884, 16.463], [6.986, 6.055, 21.442], [9.711, 6.055, 21.631], [0.715, 4.225, 19.79], [4.524, 4.153, 17.92], [0.474, 7.738, 19.806], [9.526, 0.505, 18.225], [8.242, 2.554, 23.028], [4.461, 9.551, 21.635], [6.988, 9.549, 21.444], [6.951, 4.306, 23.398], [1.701, 7.803, 23.394], [6.641, 0.05, 15.799], [1.737, 6.051, 21.438], [2.814, 7.029, 14.138], [2.258, 8.883, 14.88], [4.462, 6.052, 21.634], [0.325, 0.808, 21.927], [5.696, 0.863, 19.818], [3.127, 0.721, 19.739], [2.542, 4.892, 17.462], [1.986, 9.386, 19.24], [1.966, 2.677, 19.438], [9.393, 7.802, 23.447], [8.409, 9.215, 18.256], [0.328, 7.803, 21.922], [5.58, 7.801, 21.928], [2.992, 6.051, 23.023], [2.991, 2.554, 23.026], [4.141, 7.801, 23.451], [9.008, 2.874, 15.988], [2.993, 9.551, 23.025], [6.985, 2.552, 21.445], [6.948, 0.803, 23.398], [6.812, 9.634, 19.332], [-0.001, 4.756, 11.447], [5.766, 6.256, 15.766], [2.773, 10.304, 15.71], [8.744, 2.722, 18.109], [4.289, 0.889, 18.321], [6.821, 1.374, 14.288], [7.557, 0.91, 11.447], [0.525, 1.099, 19.543], [7.801, 8.784, 11.858], [0.645, 1.32, 12.128], [6.017, 7.918, 13.433], [9.25, 6.139, 11.603], [4.752, 0.94, 13.473], [9.278, 1.78, 12.339], [1.4, 0.982, 15.539], [7.441, 3.771, 15.156], [5.74, 2.445, 17.826], [7.473, 9.062, 14.916], [6.679, 6.156, 19.324], [7.296, 6.629, 14.58]]}, "run_times": ["melt and quench of 2 cells with the learned potential PET-MAD, 64 runs (164 atoms): 3,174 to 5,339 s each on 4 vCPUs (AMD EPYC, Intel Xeon).", "r²SCAN relaxation, 128 runs (164 atoms): 105 to 850 s each on 16 vCPUs (AMD EPYC, Intel Xeon).", "HSE06 single point, 4 runs (164 atoms): 424 to 1,184 s each on 16 vCPUs (AMD EPYC, Intel Xeon)."]}